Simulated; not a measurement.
{"formula": "CaHfTi2O7", "space_group": "P-1", "property": "spin–orbit splittings at the band edges", "method": {"name": "r²SCAN with spin–orbit coupling", "program": "dft", "known_error": "In our tests on 11 semiconductors with no atom heavier than tellurium, r²SCAN's split-off energies were typically 5% under the measured ones (in Carrier and Wei, arXiv:cond-mat/0403409), while its gaps are usually too narrow, and its spin splittings have had only one test against measurement (Sakano et al., arXiv:1205.3005)."}, "notes": ["The bands, and so the gap, were made self-consistent with spin–orbit coupling, with no atom moved.", "The crystal has an inversion, which with time reversal keeps every level twofold, so no band's spins are split.", "Coordinates of k are in the reciprocal axes of the conventional cell.", "The remaining notes are on the crystal's structure and ground state.", "In a wide-gap oxide of Ti, V, Nb, Ta, Mo or W, the gap in r²SCAN is typically 0 to 15% below the measured edge of absorption, by our tests."], "values": {"r²SCAN_gap_without_the_coupling_eV": 3.4, "r²SCAN_gap_with_the_coupling_eV": 3.39, "valence_top_at": "Γ", "conduction_bottom_at": "near k = (0.5, 0.17, 0.13)", "valence_spin_splitting_meV": 0, "valence_spin_splitting_coefficient_α_eV_Å": 0, "conduction_spin_splitting_meV": 0, "conduction_spin_splitting_coefficient_α_eV_Å": 0}, "structure": {"cell": {"a": 7.188, "b": 7.216, "c": 11.335, "alpha": 81.03, "beta": 80.87, "gamma": 60.64}, "sites": [["Ca", "2i", 0.0002, 0.2451, 0.0095], ["Ca", "2i", 0.2527, 0.4995, 0.4998], ["Hf", "2i", 0.2544, 0.9989, 0.4756], ["Hf", "2i", 0.4993, 0.7551, 0.9739], ["Ti", "2i", 0.0838, 0.4774, 0.2531], ["Ti", "2i", 0.1272, 0.8768, 0.2454], ["Ti", "2i", 0.3589, 0.6341, 0.7475], ["Ti", "2i", 0.374, 0.1287, 0.7515], ["O", "2i", 0.0381, 0.882, 0.4178], ["O", "2i", 0.0666, 0.2226, 0.7858], ["O", "2i", 0.0775, 0.838, 0.7825], ["O", "2i", 0.1111, 0.3256, 0.4015], ["O", "2i", 0.1655, 0.3927, 0.1032], ["O", "2i", 0.2111, 0.8764, 0.0706], ["O", "2i", 0.2444, 0.4458, 0.7219], ["O", "2i", 0.2991, 0.5553, 0.2784], ["O", "2i", 0.3397, 0.9248, 0.2933], ["O", "2i", 0.3774, 0.1166, 0.5823], ["O", "2i", 0.3798, 0.705, 0.5734], ["O", "2i", 0.3808, 0.1247, 0.9207], ["O", "2i", 0.3841, 0.5344, 0.9163], ["O", "2i", 0.4438, 0.8353, 0.792]], "relaxed_in": "r²SCAN", "starting_structure": "a guess, made by putting other elements into another crystal's structure, and relaxing or resizing it with learned potentials"}, "ground_state": {"method": "r²SCAN", "program": "dft", "energy_above_hull_meV_per_atom": 0, "magnetic_order": "none"}, "notes_on_the_results": {"notes": ["Without the coupling, neither edge is a threefold level that lies clear of the other bands, so no split-off energy is given."]}, "run_times": {"this_property": ["r²SCAN+SOC single point with band energies (44 atoms, 24 k-points, with a search for the band edges over many further k-points): 89 s on 16 vCPUs (AMD EPYC)."]}}